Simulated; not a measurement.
{"formula": "YRu4As12", "space_group": "Im-3", "property": "Bader charges", "method": {"name": "r²SCAN, with Bader's analysis of the density", "program": "our DFT code", "known_error": "In our tests on over 100 crystals, our DFT code's and VASP's mean charges of an element differed by 0.01 e in the median, and by about 0.3 e at most, in perchlorates, where our DFT code's match a calculation with all the electrons."}, "notes": ["A Bader charge is not an oxidation state: in a salt it's usually smaller, and in an alloy it also counts how the atoms share the space.", "Our own script averages the atoms' charges, and gives any maximum of the density on a bond between two like atoms of a non-metal or metalloid to those atoms.", "Electrons between the atoms, as in an electride, count as an atom's unless the density has a maximum there."], "structure": {"cell": {"a": 8.52}, "sites": [["Y", "2a", 0, 0, 0], ["Ru", "8c", 0.25, 0.25, 0.25], ["As", "24g", 0, 0.1486, 0.3488]], "relaxed_in": "r²SCAN", "starting_structure": "a calculated one from the Alexandria database"}, "values": {"mean_charges_e": {"Y": 1.86, "Ru": -0.08, "As": -0.13}, "mean_basin_volumes_Å3": {"Y": 16.3, "Ru": 16.5, "As": 18.9}}, "ground_state": {"method": "r²SCAN", "program": "our DFT code", "energy_above_hull_meV_per_atom": 47, "magnetic_order": "none"}, "run_times": {"this_property": ["Our DFT code, r²SCAN single point with Bader charges (17 atoms, 256 k-points): 61 s on 4 vCPUs (Intel Xeon)."]}}